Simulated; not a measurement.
{"series": "The ions of ScH₃₋ₙ(OEt)ₙ, in the gas", "what_changes": "the number of H ligands that OEt replaces, n", "about": "These values are gathered from the members' own records, and the series may have further members that aren't given here. A pair of members is compared in the methods that have both. The methods disagree on it if two put it in opposite orders, each by more than any stated margin, and it's otherwise too close to tell if one is within that margin. Signs are counted likewise. A percentage is null where the mean size is within the margin. Agreement between methods doesn't show that they're right.", "quantities": [{"quantity": "the vertical ionisation energy, in eV", "methods_and_checks": ["Single points in PySCF, in a triple-zeta basis with diffuse functions (quadruple zeta for CCSD(T)), on ωB97X-D3(BJ) structures, with a shared spin–orbit shift and, unless the value is vertical, zero-point energy. A member may never have been made. The check that follows covers only the members that are marked as within it. On 24 measured vertical ionisation energies of transition metals' compounds (d⁰ and d¹⁰ halides and oxides, metallocenes and two carbonyls), ωB97M-V is off by a mean of 0.22 eV (2.3%), which passes the limit of 5% that was set beforehand, as do its trends."], "members": [{"member": "ScH3", "ωB97M-V": 10.1, "PBE0-D3(BJ)": 9.81, "r²SCAN-D4": 9.69, "B2GP-PLYP-D3(BJ)": 10.01, "CCSD(T)": 10.13}, {"member": "Sc(OEt)3", "ωB97M-V": 9.32, "PBE0-D3(BJ)": 8.69, "r²SCAN-D4": 8.26, "B2GP-PLYP-D3(BJ)": 9.45}], "agreement": {"margin": 0.05, "all methods": {"on_each_member's_sign": {"agree": 2, "disagree": 0}, "on_each_pair's_order": {"agree": 1, "disagree": 0}}, "PBE0-D3(BJ) against ωB97M-V": {"on_each_member's_sign": {"agree": 2, "disagree": 0}, "on_each_pair's_order": {"agree": 1, "disagree": 0}, "mean_difference": -0.46, "mean_absolute_difference_as_percent_of_the_mean_size": 4.7, "mean_absolute_difference_in_changes_between_members_as_percent_of_their_mean_size": 43.6}, "r²SCAN-D4 against ωB97M-V": {"on_each_member's_sign": {"agree": 2, "disagree": 0}, "on_each_pair's_order": {"agree": 1, "disagree": 0}, "mean_difference": -0.735, "mean_absolute_difference_as_percent_of_the_mean_size": 7.6, "mean_absolute_difference_in_changes_between_members_as_percent_of_their_mean_size": 83.3}, "B2GP-PLYP-D3(BJ) against ωB97M-V": {"on_each_member's_sign": {"agree": 2, "disagree": 0}, "on_each_pair's_order": {"agree": 1, "disagree": 0}, "mean_difference": 0.02, "mean_absolute_difference_as_percent_of_the_mean_size": 1.1, "mean_absolute_difference_in_changes_between_members_as_percent_of_their_mean_size": 28.2}}}, {"quantity": "the adiabatic ionisation energy, in eV", "methods_and_checks": ["Single points in PySCF, in a triple-zeta basis with diffuse functions (quadruple zeta for CCSD(T)), on ωB97X-D3(BJ) structures, with a shared spin–orbit shift and, unless the value is vertical, zero-point energy. A member may never have been made. Each ion has the lowest form that any start reached. Other isomers weren't searched for, and may lie lower. The check that follows covers only the members that are marked as within it. On 23 measured adiabatic ionisation energies of transition metals' compounds (small oxides, carbonyls, Cp compounds and three monofluorides), ωB97M-V is off by a mean of 0.22 eV (2.9%), which passes the limit of 5% that was set beforehand, as do its trends."], "members": [{"member": "ScH3", "note": "ScH3⁺ has 1 new H–H contact at a bonding distance (0.76 Å). So this value isn't comparable with an intact ion's.", "ωB97M-V": 7.25, "PBE0-D3(BJ)": 7.2, "r²SCAN-D4": 7.27, "B2GP-PLYP-D3(BJ)": 7.29, "CCSD(T)": 7.48}, {"member": "Sc(OEt)3", "ωB97M-V": 8.69, "PBE0-D3(BJ)": 8.49, "r²SCAN-D4": 8.3, "B2GP-PLYP-D3(BJ)": 8.81}], "agreement": {"margin": 0.05, "all methods": {"on_each_member's_sign": {"agree": 2, "disagree": 0}, "on_each_pair's_order": {"agree": 1, "disagree": 0}}, "PBE0-D3(BJ) against ωB97M-V": {"on_each_member's_sign": {"agree": 2, "disagree": 0}, "on_each_pair's_order": {"agree": 1, "disagree": 0}, "mean_difference": -0.125, "mean_absolute_difference_as_percent_of_the_mean_size": 1.6, "mean_absolute_difference_in_changes_between_members_as_percent_of_their_mean_size": 10.4}, "r²SCAN-D4 against ωB97M-V": {"on_each_member's_sign": {"agree": 2, "disagree": 0}, "on_each_pair's_order": {"agree": 1, "disagree": 0}, "mean_difference": -0.185, "mean_absolute_difference_as_percent_of_the_mean_size": 2.6, "mean_absolute_difference_in_changes_between_members_as_percent_of_their_mean_size": 28.5}, "B2GP-PLYP-D3(BJ) against ωB97M-V": {"on_each_member's_sign": {"agree": 2, "disagree": 0}, "on_each_pair's_order": {"agree": 1, "disagree": 0}, "mean_difference": 0.08, "mean_absolute_difference_as_percent_of_the_mean_size": 1.0, "mean_absolute_difference_in_changes_between_members_as_percent_of_their_mean_size": 5.6}}}, {"quantity": "the adiabatic electron affinity, in eV", "methods_and_checks": ["Single points in PySCF, in a triple-zeta basis with diffuse functions (quadruple zeta for CCSD(T)), on ωB97X-D3(BJ) structures, with a shared spin–orbit shift and, unless the value is vertical, zero-point energy. A member may never have been made. Each ion has the lowest form that any start reached. Other isomers weren't searched for, and may lie lower. The check that follows covers only the members that are marked as within it. On 36 measured adiabatic electron affinities of transition metals' compounds (mostly oxides and carbonyls, with only two halides), ωB97M-V is off by a mean of 0.20 eV (9.8%), which passes the limit of 12% that was set beforehand, as do its trends."], "members": [{"member": "ScH3", "ωB97M-V": 0.9, "PBE0-D3(BJ)": 0.94, "r²SCAN-D4": 1.0, "B2GP-PLYP-D3(BJ)": 0.81, "CCSD(T)": 0.8}, {"member": "Sc(OEt)3", "ωB97M-V": 0.18, "PBE0-D3(BJ)": 0.33, "r²SCAN-D4": 0.4, "B2GP-PLYP-D3(BJ)": 0.2}], "agreement": {"margin": 0.05, "all methods": {"on_each_member's_sign": {"agree": 2, "disagree": 0}, "on_each_pair's_order": {"agree": 1, "disagree": 0}}, "PBE0-D3(BJ) against ωB97M-V": {"on_each_member's_sign": {"agree": 2, "disagree": 0}, "on_each_pair's_order": {"agree": 1, "disagree": 0}, "mean_difference": 0.095, "mean_absolute_difference_as_percent_of_the_mean_size": 17.6, "mean_absolute_difference_in_changes_between_members_as_percent_of_their_mean_size": 15.3}, "r²SCAN-D4 against ωB97M-V": {"on_each_member's_sign": {"agree": 2, "disagree": 0}, "on_each_pair's_order": {"agree": 1, "disagree": 0}, "mean_difference": 0.16, "mean_absolute_difference_as_percent_of_the_mean_size": 29.6, "mean_absolute_difference_in_changes_between_members_as_percent_of_their_mean_size": 16.7}, "B2GP-PLYP-D3(BJ) against ωB97M-V": {"on_each_member's_sign": {"agree": 2, "disagree": 0}, "on_each_pair's_order": {"agree": 1, "disagree": 0}, "mean_difference": -0.035, "mean_absolute_difference_as_percent_of_the_mean_size": 10.2, "mean_absolute_difference_in_changes_between_members_as_percent_of_their_mean_size": 15.3}}}, {"quantity": "the peak of the total cross section for ionisation by electrons, in Å²", "methods_and_checks": ["The binary-encounter-Bethe (BEB) model, on PySCF's Hartree–Fock orbitals with its threshold moved to DFT's ionisation energy, or on G₀W₀'s levels from ωB97X-D3(BJ). Both have core potentials beyond Ne. On 1 measured peak cross section of a transition metal's compound, BEB on Hartree–Fock's levels is off by 0.30 Å² (2.0%), but that is too few to judge."], "members": [{"member": "ScH3", "BEB on Hartree–Fock's levels": 5.88, "BEB on G₀W₀'s levels": 5.87}, {"member": "Sc(OEt)3", "BEB on Hartree–Fock's levels": 23.9, "BEB on G₀W₀'s levels": 27.5}], "agreement": {"BEB on G₀W₀'s levels against BEB on Hartree–Fock's levels": {"on_each_member's_sign": {"agree": 2, "disagree": 0}, "on_each_pair's_order": {"agree": 1, "disagree": 0}, "mean_difference": 1.8, "mean_absolute_difference_as_percent_of_the_mean_size": 12.1, "mean_absolute_difference_in_changes_between_members_as_percent_of_their_mean_size": 20.0}}}, {"quantity": "the mean static electronic polarisability, in Å³", "methods_and_checks": ["ωB97M-V without its VV10 term, in PySCF, with all electrons in x2c-TZVPPall and diffuse functions. The polarisability is the electronic part alone, from the dipole in small static fields. The check that follows covers only the members that are marked as within it. On 16 measured polarisabilities (of hydrides, halides, three metallocenes and OsO4), ωB97M-V is off by a mean of 0.31 Å³ (3.6%), which passes the limit of 6% that was set beforehand, as do its trends."], "members": [{"member": "ScH3", "ωB97M-V": 6.77}, {"member": "Sc(OEt)3", "ωB97M-V": 18.8}]}]}